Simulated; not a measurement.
{"formula": "BaSrZnSe3", "space_group": "Pnma", "property": "orbital make-up of the electronic states", "method": {"name": "r²SCAN+rVV10, with Löwdin's projections of the states", "program": "our DFT code", "known_error": "In our tests on 61 crystals, our DFT code and VASP agreed within 0.05 eV on a centre and 1 point on a share nine times in ten, but another choice of orbitals often changes a share by 10 to 60% of itself, and typically moves a centre by 0.1 eV, or by 0.3 for an early metal's d and 0.7 for a metal's p."}, "notes": ["Our DFT code projects the states on free atoms' orbitals, made orthogonal by Löwdin's method, and our own script averages over energy, so counts and shares are approximate.", "A shell's centre is the mean energy of the middle 80% of its filled states, over all its element's atoms, and its marks are the means around their 10% and 90% points. Its count includes its share of the bonds, so a formally empty shell has one too.", "In our tests against measurement (in arXiv:1505.05245 and arXiv:2007.11150), r²SCAN put the d states of Zn and Cd 1.6 to 3.2 eV too high.", "Energies are from the valence-band top, and states are counted down to −17 eV. A shell may have gaps between its marks, so its centre is a mean and needn't be a level. Weight in a distant band can pull a mark far out, and the centre too.", "The shares of the highest filled and the lowest empty state are means over any states that are degenerate with them. Those within 0.3 eV can differ, since a flatter band nearby can outweigh that state.", "The empty d shells of Ba and Sr are projected on for the shares, and not for the counts.", "The d shells of Ba and Sr are wide enough to take in part of the neighbours' states, so their weight in the filled states can be too high.", "These states are calculated without spin–orbit coupling, which would split Ba 5p and Se 4p.", "The remaining notes are on the crystal's structure and ground state.", "The gap in r²SCAN+rVV10 is typically 20 to 30% too narrow, by our tests."], "caution": "Some of these results are doubtful; see the notes after them.", "values": {"filled_shells": {"Ba 5p": {"electrons_per_atom": 6.0, "centre_eV": -12.07, "lower_mark_eV": -12.8, "upper_mark_eV": -11.1}, "Zn 3d": {"electrons_per_atom": 10.0, "centre_eV": -6.33, "lower_mark_eV": -6.4, "upper_mark_eV": -6.2}, "Se 4p": {"electrons_per_atom": 5.4, "centre_eV": -1.53, "lower_mark_eV": -3.5, "upper_mark_eV": -0.5}}, "shares_within_0.3_eV_of_the_valence_band_top_percent": {"Se 4p": 91, "Ba 5d": 2, "Sr 4d": 2, "Zn 3d": 2, "the rest": 3}, "shares_within_0.3_eV_of_the_conduction_band_bottom_percent": {"Ba 5d": 23, "Sr 4d": 19, "Se 4p": 10, "the rest": 48}, "shares_of_the_highest_filled_state_percent": {"Se 4p": 93, "Zn 3d": 2, "Ba 5d": 1, "the rest": 3}, "shares_of_the_lowest_empty_state_percent": {"Ba 5d": 23, "Sr 4d": 16, "Se 4p": 7, "the rest": 54}}, "structure": {"cell": {"a": 9.254, "b": 4.341, "c": 16.772}, "sites": [["Ba", "4c", 0.0755, 0.25, 0.2057], ["Sr", "4c", 0.2717, 0.25, 0.9566], ["Zn", "4c", 0.1379, 0.25, 0.6337], ["Se", "4c", 0.1886, 0.25, 0.7776], ["Se", "4c", 0.364, 0.25, 0.5594], ["Se", "4c", 0.4962, 0.25, 0.1006]], "relaxed_in": "r²SCAN+rVV10", "starting_structure": "a calculated one from the Open Quantum Materials Database"}, "ground_state": {"method": "r²SCAN+rVV10", "program": "our DFT code", "energy_above_hull_meV_per_atom": 27, "magnetic_order": "none"}, "notes_on_the_results": {"notes": ["The highest energy at which Ba 5p holds most of the states is −11.91 eV, with no empty range between that and the next filled states.", "The rest of the states lies in shells that aren't named, such as most elements' outer s, or in no orbital, as between the atoms. At the conduction-band bottom it is so large that the named shells are a poor description. Most metals' empty p shells aren't projected on, so their neighbours' counts and shares take in part of that weight."]}, "run_times": {"this_property": ["Our DFT code, r²SCAN+rVV10 single point with density of states, 2 runs (24 atoms, 54 k-points, 312-point k-mesh for the density of states): 75 s to 3.0 min each on 16 vCPUs.", "Of these, the runs added for the analysis of the shells (methods run: r²SCAN+rVV10) used 20 vCPU-minutes.", "Of these, the runs added for the analysis of the band edges (methods run: r²SCAN+rVV10) used 49 vCPU-minutes.", "A calculation may also rest on runs that weren't added for it."]}}